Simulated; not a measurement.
{"material": "amorphous Ge₂₆Sn₅Se₆₉", "nominal_atomic_percent": {"Ge": 26.0, "Se": 69.0, "Sn": 5.0}, "how_its_cells_were_made": "A learned potential (a NEP) cooled 6 melts of about 100 atoms (starting temperature 1200 K) at 0.7 K/ps, under 0.3 GPa, and another, PET-MAD, annealed them. VASP, in r²SCAN+rVV10 without spin, then relaxed each glass's atoms and volume at 0 K. The melts were cooled under a load, which was chosen to bring six trial glasses near their measured densities. So fast a quench leaves more disorder than a real glass has, and the composition may really crystallise or unmix.", "cell": "Number 1 of 6. One cell's values scatter about the glass's.", "atoms_in_the_cell": {"Ge": 26, "Se": 69, "Sn": 5}, "structure": {"method": "A learned potential's quench, last relaxed in r²SCAN+rVV10 by our DFT code.", "cubic_cell_side_angstrom": 14.374, "positions_angstrom": {"Ge": [[1.06, 9.16, 7.88], [13.3, 11.85, 6.9], [8.67, 7.26, 11.91], [11.53, 13.45, 9.75], [13.9, 6.09, 8.72], [8.83, 14.01, 2.67], [9.07, 6.19, 1.27], [12.34, 7.39, 11.55], [10.63, 8.94, 14.29], [4.37, 10.33, 12.2], [0.78, 7.31, 1.44], [3.58, 12.9, 3.09], [1.36, 3.28, 8.79], [5.62, 12.91, 11.17], [6.49, 4.65, 6.09], [12.68, 14.37, 4.08], [7.47, 7.39, 8.46], [6.77, 0.04, 0.06], [1.83, 3.87, 1.94], [7.77, 10.13, 7.21], [13.14, 13.72, 12.38], [4.13, 1.93, 0.86], [13.71, 10.24, 13.34], [4.66, 1.62, 9.05], [0.64, 9.81, 4.21], [8.22, 1.17, 9.92]], "Se": [[2.48, 8.44, 9.69], [13.11, 6.22, 4.62], [13.75, 14.2, 10.11], [10.23, 2.35, 4.94], [7.37, 12.31, 7.82], [0.97, 11.53, 8.02], [4.25, 4.1, 1.9], [2.21, 10.31, 11.14], [4.61, 11.91, 4.94], [9.45, 8.45, 1.86], [13.4, 8.01, 2.98], [11.47, 11.46, 8.45], [3.91, 13.94, 9.89], [1.78, 1.74, 0.82], [4.88, 8.49, 13.59], [10.92, 6.57, 5.31], [1.27, 4.11, 4.17], [0.48, 12.33, 13.27], [6.99, 2.77, 4.97], [13.42, 2.69, 8.67], [4.4, 5.48, 5.84], [4.5, 12.47, 13.24], [11.99, 7.04, 13.85], [7.99, 5.73, 13.59], [5.12, 0.28, 2.34], [10.41, 6.51, 10.46], [5.39, 1.85, 13.32], [8.22, 5.34, 7.46], [7.59, 5.41, 2.94], [7.73, 13.93, 11.63], [12.01, 10.75, 0.52], [1.15, 8.78, 13.96], [9.29, 8.88, 8.54], [8.9, 10.29, 5.1], [8.0, 12.02, 1.56], [3.52, 4.49, 11.42], [13.97, 5.77, 11.07], [11.0, 13.06, 3.05], [5.94, 8.59, 7.13], [5.34, 3.63, 10.08], [0.53, 5.16, 0.46], [1.91, 8.39, 5.85], [9.12, 9.5, 12.54], [13.2, 8.22, 8.06], [8.36, 1.51, 1.39], [10.91, 3.1, 11.45], [1.88, 2.9, 11.11], [12.98, 9.65, 11.15], [10.98, 12.82, 11.97], [6.8, 1.42, 8.01], [2.83, 1.86, 7.48], [6.64, 7.03, 10.67], [1.78, 13.85, 4.31], [13.23, 14.17, 6.4], [13.0, 1.27, 13.81], [6.0, 10.66, 10.5], [1.7, 5.47, 7.96], [6.1, 8.93, 3.08], [12.49, 4.56, 7.55], [12.75, 10.37, 5.22], [8.62, 3.22, 11.12], [7.59, 13.93, 4.67], [2.79, 7.38, 2.68], [2.7, 11.42, 1.45], [10.79, 1.86, 13.51], [10.2, 0.72, 8.61], [12.52, 2.36, 4.15], [0.04, 13.52, 2.72], [11.0, 4.82, 1.64]], "Sn": [[4.14, 9.28, 1.57], [6.9, 11.34, 3.79], [9.59, 12.91, 6.3], [3.8, 3.04, 4.68], [9.84, 4.65, 3.89]]}}, "density": {"method": "The volume that VASP's r²SCAN+rVV10 gave after the learned potential's quench.", "known_error": "It was about 4% under the measured density in 32 chalcogenide glasses and films.", "g_per_cm3": 4.43}, "thermal_conductivity": {"method": "Calculated by the harmonic theory of Allen and Feldman, in r²SCAN+rVV10 without spin, by our plane-wave PAW DFT code. That relaxed the cell's atoms again at its volume, to 0.003 eV/Å, and found its force constants by perturbation theory, at 300 eV and Γ. They were interpolated to 4×4×4 wavevectors, with the long-ranged forces of the Born charges. A mode's diffusivity sums its couplings to the others by the heat flux, and we gave that sum's delta function a Gaussian's standard deviation of 0.38 meV, which is four spacings of the lower half of the modes. The modes have Bose–Einstein statistics, and the structure is frozen at every temperature. Anharmonicity, the long free paths of sound waves, any electrons' heat and a film's interfaces are left out.", "known_error": "It usually reads low, and it failed its check on changes. For about 35 chalcogenide glasses and films at room temperature, it gave a median of about 0.75 of the measured value, and 0.6 to 1.15 for eight in ten. Most bulk selenides read about 0.7, as did Ge₂Sb₂Te₅, the best-measured film, while one laboratory's films and two Te-rich glasses mostly read high. It followed the changes among bulk Ge–Ga–Se glasses, but among like tellurides it did worse than assuming none. Other temperatures are unchecked, and many such glasses soften or crystallise below 600 K.", "cautions": ["Some of these results are doubtful; see the notes after them."], "at_300_k_w_per_m_k": 0.151, "along_x_y_and_z_at_300_k_w_per_m_k": [0.154, 0.155, 0.144], "by_temperature_w_per_m_k": {"100 K": 0.135, "150 K": 0.143, "200 K": 0.147, "250 K": 0.149, "300 K": 0.151, "400 K": 0.152, "500 K": 0.152, "600 K": 0.153}, "notes_on_the_results": {"cautions": ["In this cell, some interpolated modes away from Γ are imaginary, and are left out."]}}, "dielectric_response": {"method": "Perturbation theory in r²SCAN+rVV10 by our DFT code, on one shifted k-point, with the ions' part from the harmonic modes at Γ. One soft mode can dominate that part in a cell.", "known_error": "These weren't checked against measurements, and defect levels in a quenched cell's gap can inflate them. In 99 chalcogenide cells the electronic constant was a median 6% above that of a method in VASP, and the static one 9%. In this cell, the program warned that the k-points may be too few for this response.", "electronic_dielectric_constant": 6.96, "static_dielectric_constant": 10.0, "mean_born_charges_e": {"Ge": 2.42, "Se": -1.13, "Sn": 3.03}}, "run_times": ["r²SCAN+rVV10 relaxation, perturbation theory with a field and Allen–Feldman sums in our DFT code (100 atoms): 1,098 s on 16 vCPUs (AMD EPYC)."]}